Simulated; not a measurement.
{"property": "capture of carriers at a defect's level", "host": "monoclinic HfO₂", "formula": "HfO2", "space_group": "P2_1/c", "defect": "F on a site of O next to a vacancy of Hf", "symbol": "F_O–v_Hf", "level": "(+2/+1)", "lies_on": "site 2 of O's 2 kinds (3 Hf at a mean 2.08 Å in the crystal)", "series": ["Capture at the levels of F_O–v_Hf in monoclinic HfO₂", "Capture at the (+2/+1) level of F_O in monoclinic HfO₂, alone and with a neighbouring defect", "Capture at the (+2/+1) level of v_Hf in monoclinic HfO₂, alone and with a neighbouring defect"], "method": "Every value is calculated by DFT, and not measured, in our plane-wave PAW DFT code. Each is under its method's name: the screened hybrid HSE06; DD-r²SCAN, which is r²SCAN with a share of 1/ε∞ = 0.22 of unscreened exact exchange; the middle-range hybrid HISS; or plain r²SCAN, whose gap is too narrow. The cell has 144 sites, on r²SCAN's lattice, with one mean-value k-point and smooth cutoffs centred on 510 eV (HSE06 and HISS) and 570 eV (DD-r²SCAN and r²SCAN). Each charge's start came from a search of many sites, shapes and spins in r²SCAN and HSE06, on an earlier build. HSE06 relaxed those starts. To find two states that a downhill path joins, one charge's structure is then given the other charge and relaxed. Each method relaxed both states at those spins, and followed each along the line through the minima, with closed shells kept unpolarised. Lower electronic states were searched for at both minima's structures, and not at the other points. The points take a looser SCF tolerance than the default, which moved a test's energy by under 0.2 meV. Where the carrier leaves its orbital on the defect, the difference of the two curves is extended as a straight line. Levels have Kumagai and Oba's correction (Phys. Rev. B 89, 195205), and count from that method's own band edges. The ions beyond the cell are added, as a second vibration that a point charge displaces, to the relaxation energies, Huang–Rhys factors, light, barriers and cross-sections. Cross-sections follow Alkauskas, Yan and Van de Walle (Phys. Rev. B 90, 075202), on each method's anharmonic curves. All take HSE06's electron–phonon coupling with the bands within 26 meV of the edge, uncorrected for the cell's charge, and a point charge's Sommerfeld factor at HSE06's harmonic mean mass. That analysis is by our own code. There is no spin–orbit coupling, dispersion term, vibrational entropy or narrowing of the gap by vibrations.", "lab_check": {"result": "This kind missed most of the marks that were set before it was compared with measurements. Only its levels passed. The figures are HSE06's, mostly for Si, Ge and GaN, and no gate oxide or silicon nitride was checked.", "levels": "Passed in HSE06 and DD-r²SCAN, and missed in the other two. 55 of 57 were found, and missed by 0.13 eV on average (10% of the gap), and by up to 0.67. DD-r²SCAN's missed by 0.13, HISS's by 0.18 and r²SCAN's by 0.28. Differences within a host missed by 0.14 eV, which is 90% of their mean size, though those over 0.2 eV had the right sign in 93% of pairs. The only three in oxides (Ga₂O₃ and ZnO) were all about 0.4 eV too shallow (34 to 71% of their depth). HSE06's gaps of GaN and AlN are 8% too narrow, and the other hybrids' 5 to 16% too wide. Oxides' gaps may be further off.", "relaxation_energies": "Missed. 20 were too large by 0.17 eV on average (53% of the measured mean), as an offset and not a factor, and the other hybrids' were larger still. In GaN about 0.07 eV of that comes from how the measured ones are defined. Changes within a host were good to 28%, and those over 0.1 eV had the right sign in 96% of pairs. Ten phonon energies were 37% too low, largely as they leave out the ions beyond the cell.", "light": "Missed. All 16 energies were too low, by 0.45 eV on average (17%; DD-r²SCAN's missed by 12% and HISS's by 11%) and by up to 1.3 in ZnO, though changes over 0.2 eV within a host all had the right sign. Ten widths in GaN were within 11% on average, but their order was unreliable.", "cross_sections": "Missed badly. 30 of 44 got a value. The 16 that release under three times their relaxation energy were off by a median factor of 10, and by up to 10⁵. The other 14 were off by a median factor of about 6,000, and by up to 10¹⁰ or more, nearly all too low, as were all 7 at attractive centres.", "barriers": "Missed. The cross-sections' own had a value for only 11, which missed by 0.02 eV on average, or as much as their size. Of the 16 classical barriers on the curves, 8 were under 0.1 eV, and the rest were 0.12 to 2.3 eV. So a high barrier or a small cross-section here doesn't show that the real capture is slow."}, "known_error": "A random sample, of 69 levels of 25 defects, was repeated in HSE06 in a cell about twice as large, at one k-point. In gaps over 2 eV the levels moved by 0.3% of the gap on average, the relaxation energies by 1.5% of their mean and the barriers by 5% of theirs. In narrower gaps those were 1.3%, 7% and 27%, the last mostly in a few cases. Cross-sections typically moved under twofold, but at worst by over 10⁵ (in Ge). By the later, fuller set of those repeats, about one in nine distances between the minima, and one in seven Huang–Rhys factors, moved by 10% or more. Searching 26 crossings in all coordinates changed their barriers by about 20% of their mean, and lowered 5 by over 0.1 eV. In a small cell, VASP's HSE06 repeated 172 sums of the two relaxation energies to 0.3% of their mean in the wider gaps, and to 0.5% in the narrower. In one more it ended in another electronic state, and was 55% higher. A barrier that rests on an extended curve is rough. Searching 61 defects again, with three times the random moves, found a lower state at 7 of their 183 stable charges (4%).", "definitions": "Q is the mass-weighted distance along the straight line from the higher charge's minimum (x = 0) to the lower's (x = 1). A charge's relaxation energy is its energy at the other's structure above its own minimum. Its phonon energy is from the cell's curvature along Q about that minimum, and its Huang–Rhys factor counts the phonons in its relaxation. A barrier on the curves is the least classical energy at which the two states meet, with the carrier at its band's edge. Tunnelling or a crossing off the line can make a real activation energy far lower, and a repulsive centre's field adds to it. Marcus's is (released − λ)²/4λ, for the mean relaxation energy λ, where the two are within twofold. A capture is inverted if it releases more than the final charge's relaxation energy. Light's energies are vertical ones, between the level and that band's edge. They're given where they lie in the gap and both charges keep the carrier on the defect, and don't show that it glows. A width is at half height, for a Gaussian. It takes one vibration along the line for all those in the cell, and so is narrower than they would give wherever soft and stiff ones both take part. A cross-section is for direct capture by many phonons alone, into one final structure, and is the coefficient over √(3kT/m), with the density-of-states mass. It leaves out capture through excited or hydrogen-like states, other vibrations, Auger capture and light, so a real one can be far larger. The carrier is taken to be in its band, though many oxides trap holes by themselves. A host's atom between the sites, with an empty site beside it, has sometimes just swung aside by about 1 Å, with its bonds whole. A small v is a vacancy.", "notes_with_values_in_HSE06_unless_they_name_another_method": ["In this host HSE06 traps a hole with no defect, about 0.11 eV from its band's edge. So a defect binds one only by as much as its level is deeper than that.", "Some of these results are doubtful; see the notes after them."], "band_gap_eV": {"HSE06": 5.72, "DD-r²SCAN": 6.58, "HISS": 6.58, "r²SCAN": 4.59}, "level_above_valence_band_eV": {"HSE06": 0.56, "DD-r²SCAN": 1.01, "HISS": 1.02, "r²SCAN": -0.13}, "distance_between_the_minima_u½Å": {"HSE06": 3.17, "DD-r²SCAN": 3.16, "HISS": 3.22, "r²SCAN": 2.78}, "longest_move_of_an_atom_Å": {"HSE06": 0.17, "DD-r²SCAN": 0.19, "HISS": 0.2, "r²SCAN": 0.15}, "part_of_each_relaxation_energy_from_ions_beyond_the_cell_eV": 0.28, "states": [{"charge": 2, "net_spin_μB": 3, "structure_in_HSE06": "One O lies between the sites, with 1 O at 1.19 Å. One F lies on a 3-fold site of O, with 2 Hf at 2.05 to 2.14 Å and 3 O at 2.49 to 2.64 Å. A 7-fold site of Hf is empty, 1.13 Å from the O and 2.30 Å from the F. A 3-fold site of O is empty, 1.22 Å from the O and 2.65 Å from the F. The two empty sites are 2.05 Å apart. Those two atoms are 2.49 Å apart.", "relaxation_is_a_rough_one_from_an_extended_curve_in": "HSE06, DD-r²SCAN and r²SCAN", "relaxation_energy_eV": {"HSE06": 1.12, "DD-r²SCAN": 1.23, "HISS": 1.34, "r²SCAN": 0.87}, "phonon_energy_meV": {"HSE06": 28, "DD-r²SCAN": 29, "HISS": 30, "r²SCAN": 24}, "Huang_Rhys_factor": {"HSE06": 33.0, "DD-r²SCAN": 36.0, "HISS": 39.0, "r²SCAN": 28.0}}, {"charge": 1, "net_spin_μB": 2, "structure_in_HSE06": "One O lies between the sites, with 1 O at 1.19 Å. One F lies on a 3-fold site of O, with 2 Hf at 2.05 to 2.14 Å and 3 O at 2.50 to 2.64 Å. A 7-fold site of Hf is empty, 1.15 Å from the O and 2.29 Å from the F. A 3-fold site of O is empty, 1.23 Å from the O and 2.64 Å from the F. The two empty sites are 2.05 Å apart. Those two atoms are 2.50 Å apart.", "relaxation_energy_eV": {"HSE06": 1.4, "DD-r²SCAN": 1.43, "HISS": 1.54, "r²SCAN": 1.0}, "phonon_energy_meV": {"HSE06": 32, "DD-r²SCAN": 32, "HISS": 33, "r²SCAN": 29}, "Huang_Rhys_factor": {"HSE06": 38.0, "DD-r²SCAN": 39.0, "HISS": 41.0, "r²SCAN": 28.0}}], "electron_capture": {"reaction": "F_O–v_Hf(+2) + e⁻ → F_O–v_Hf(+1)", "centre": "attractive", "energy_released_eV": {"HSE06": 5.16, "DD-r²SCAN": 5.57, "HISS": 5.55, "r²SCAN": 4.72}, "barrier_rests_on_an_extended_curve_in": "HSE06, DD-r²SCAN, HISS and r²SCAN", "barrier_on_the_curves_eV": {"HSE06": "over 2.5", "DD-r²SCAN": "over 2.5", "HISS": "over 2.5", "r²SCAN": "over 2.5"}, "Marcus's_barrier_eV": {"HSE06": "over 2.5", "DD-r²SCAN": "over 2.5", "HISS": "over 2.5", "r²SCAN": "over 2.5"}, "emitted_light_eV": {"HSE06": 3.76, "DD-r²SCAN": 4.14, "HISS": 4.01, "r²SCAN": 3.71}, "its_width_at_0_K_eV": {"HSE06": 0.55, "DD-r²SCAN": 0.55, "HISS": 0.58, "r²SCAN": 0.5}, "doubts_on_the_cross_section": "In HSE06 the capture releases over three times its relaxation energy, where one vibration gives far too little, and other routes usually take over. An attractive centre often captures much faster through its hydrogen-like states.", "direct_multiphonon_cross_section_at_300_K_cm²": {"HSE06": "under 1e-24", "DD-r²SCAN": "under 1e-24", "HISS": "under 1e-24", "r²SCAN": "under 1e-24"}, "in_HSE06": {"coupling_eV_per_u½Å": 0.0055, "coupling_taken_at": "F_O–v_Hf(+2)", "Sommerfeld_factor_at_300_K": 21.0}}, "hole_capture": {"reaction": "F_O–v_Hf(+1) + h⁺ → F_O–v_Hf(+2)", "centre": "repulsive", "energy_released_eV": {"HSE06": 0.56, "DD-r²SCAN": 1.01, "HISS": 1.02, "r²SCAN": -0.13}, "barrier_rests_on_an_extended_curve_in": "HSE06, DD-r²SCAN and r²SCAN", "barrier_on_the_curves_eV": {"HSE06": 0.09, "DD-r²SCAN": 0.01, "HISS": 0.02}, "Marcus's_barrier_eV": {"HSE06": 0.1, "DD-r²SCAN": 0.02, "HISS": 0.03, "r²SCAN": 0.3}, "absorbed_light_that_frees_the_carrier_eV": {"HSE06": 1.96, "DD-r²SCAN": 2.44, "HISS": 2.56, "r²SCAN": 0.87}, "direct_multiphonon_cross_section_at_300_K_cm²": {"HSE06": 1.8e-18, "DD-r²SCAN": 2.5e-17, "HISS": 1.7e-17, "r²SCAN": 1.7e-22}, "its_range_among_the_hybrids_in_decades": 1.1, "in_HSE06": {"coupling_eV_per_u½Å": 0.027, "coupling_taken_at": "F_O–v_Hf(+2)", "Sommerfeld_factor_at_300_K": 0.0014, "coefficient_at_300_K_cm³_per_s": 1.2e-11, "cross_section_cm²": {"150 K": 9.1e-20, "450 K": 7.6e-18}, "its_activation_energy_near_300_K_eV": 0.1}}, "agreement_between_methods": {"the_level_lies": {"in the gap's lower half": "HSE06, DD-r²SCAN and HISS", "outside the gap": "r²SCAN"}, "the_lower_barrier_on_the_curves_is": {"the hole's": "HSE06, DD-r²SCAN, HISS and r²SCAN"}, "the_electron's_capture_is": {"inverted": "HSE06, DD-r²SCAN, HISS and r²SCAN"}, "the_hole's_capture_is": {"not inverted": "HSE06, DD-r²SCAN, HISS and r²SCAN"}, "range_of_λ_among_the_hybrids_as_percent_of_its_mean": 13}, "atoms_in_HSE06": {"orbital_that_takes_the_carrier": "By Löwdin's projections at x = 0.5 and one k-point, which can make like atoms differ, it has 46% on O5 (mostly p) and 30% on O11 (mostly p), and 8% on the half of the atoms that is furthest from the defect.", "bonds_and_near_distances_that_change_most_Å_from_+2_to_+1": ["O5–O11 2.17 → 2.45", "Hf6–O5 2.208 → 2.071", "O11–Hf7 2.143 → 2.009", "Hf5–O13 2.199 → 2.298", "O5–O2 3.393 → 3.306", "Hf4–O12 2.119 → 2.189", "O5–F1 4.553 → 4.486", "Hf6–O15 2.045 → 2.107", "Hf5–O14 2.031 → 2.090", "O5–O4 3.959 → 3.987"], "columns": "atom | place at x = 0, in Å from the defect's middle | move to x = 1, in Å | moments at x = 0 and 1, in μB | Bader charges likewise", "nearest_atoms": ["O1 | 0.17 -0.05 -0.79 | 0.01 0.01 -0.03 | 0.98 0.99 | 0.04 0.06", "F1 | -0.09 0.83 1.53 | 0.01 0.01 -0.01 | 0.01 0.01 | -0.79 -0.79", "O2 | 0.21 1.11 -1.00 | 0.00 0.02 -0.02 | 0.86 0.83 | -0.12 -0.15", "Hf1 | 1.63 -0.25 1.84 | 0.00 0.00 0.00 | 0.01 0.01 | 2.77 2.76", "Hf2 | -1.44 2.36 2.15 | 0.00 0.00 0.00 | 0.00 0.00 | 2.80 2.79", "O3 | 2.79 -1.37 0.56 | 0.00 0.00 0.00 | 0.01 0.01 | -1.42 -1.42", "Hf3 | 2.08 -2.61 -1.07 | 0.01 -0.01 0.00 | 0.01 0.00 | 2.75 2.74", "O4 | -2.55 1.39 0.64 | 0.00 0.01 0.01 | 0.00 0.00 | -1.36 -1.36", "O5 | -1.79 -1.42 -2.04 | 0.15 0.01 0.01 | 0.58 0.04 | -0.97 -1.32", "O6 | -2.01 1.34 -2.29 | -0.04 -0.01 0.01 | 0.03 0.03 | -1.34 -1.34", "O7 | -2.10 -1.52 0.76 | 0.00 0.01 -0.01 | 0.01 0.00 | -1.34 -1.34", "O8 | 1.17 -1.69 -2.72 | 0.05 -0.03 -0.02 | 0.03 0.02 | -1.36 -1.36", "O9 | -0.60 1.63 3.99 | 0.00 0.00 0.00 | 0.00 0.00 | -1.36 -1.36", "O10 | 0.22 -3.39 -1.15 | 0.03 -0.03 0.00 | 0.01 0.00 | -1.36 -1.36", "Hf4 | -3.15 -2.44 -0.82 | 0.06 0.06 -0.10 | 0.00 0.00 | 2.78 2.78", "Hf5 | -2.65 -0.17 -3.58 | 0.00 -0.11 0.08 | 0.00 0.00 | 2.78 2.77", "Hf6 | -0.51 -2.86 -3.12 | -0.01 0.06 0.04 | 0.01 0.00 | 2.78 2.77", "O11 | -3.79 -1.75 -2.82 | -0.16 0.04 0.02 | 0.34 0.00 | -1.15 -1.35", "O12 | -2.49 -3.98 0.48 | 0.01 0.02 -0.02 | 0.00 0.00 | -1.40 -1.40", "O13 | -1.59 1.28 -4.84 | 0.00 -0.01 0.01 | 0.00 0.00 | -1.40 -1.40", "O14 | -4.41 0.82 -3.84 | 0.01 0.01 0.00 | 0.00 0.00 | -1.35 -1.35", "O15 | 0.73 -4.34 -3.81 | 0.00 -0.01 0.00 | 0.00 0.00 | -1.37 -1.37", "Hf7 | -5.58 -2.89 -3.11 | 0.01 0.03 0.01 | 0.02 0.00 | 2.78 2.77"]}, "curves_in_HSE06": {"columns": "x | Q in u½Å | the cell's energy in eV above its own minimum, of F_O–v_Hf(+2) | of F_O–v_Hf(+1). Brackets mark a point that the curve leaves out, as one charge's electrons are changing their state there or before it, and a dash one that wasn't obtained.", "points": ["-1.55 | -4.92 | 2.612 | –", "-1.16 | -3.67 | 1.413 | –", "-0.78 | -2.46 | 0.613 | (2.780)", "-0.39 | -1.24 | 0.152 | (1.954)", "0.00 | 0.00 | 0.000 | 1.112", "0.25 | 0.79 | 0.057 | 0.647", "0.50 | 1.58 | 0.222 | 0.294", "0.75 | 2.37 | 0.476 | 0.075", "1.00 | 3.17 | (0.691) | 0.000", "1.34 | 4.25 | (0.853) | 0.145", "1.70 | 5.37 | (1.302) | 0.607", "2.05 | 6.50 | (2.084) | 1.407", "2.42 | 7.66 | – | 2.608"]}, "host_crystal": {"primitive_cell_Å": ["5.1136 0.0000 -0.0068", "0.0000 5.1816 0.0000", "-0.8647 0.0000 5.2237"], "supercell_matrix": [[-1, 2, -1], [1, 2, 1], [2, -1, -1]], "nearest_image_Å": 12.4, "means_over_directions_in_r²SCAN": {"optical_permittivity": 4.55, "static_permittivity": 17.6, "mean_longitudinal_optical_phonon_meV": 83}, "masses_of_one_band_and_valley_in_HSE06": {"electron": {"density_of_states": 1.6, "harmonic_mean": 1.3}, "hole": {"density_of_states": 3.1, "harmonic_mean": 2.7}}}, "notes_on_the_results": {"notes_with_values_in_HSE06_unless_they_name_another_method": ["In r²SCAN the level lies outside the gap, so one of the two charges would give up its carrier to a band."]}, "run_times": ["HSE06 relaxation and search for lower electronic states in our DFT code, 3 runs (143 atoms): 43 to 65 s each on one H100.", "HSE06 in our DFT code: both charges' relaxations, the points of both curves, and the searches for lower electronic states (143 atoms): 307 s on one H100.", "HSE06 relaxation of the perfect supercell, and band edges in the primitive cell, in our DFT code (144 atoms): 19 s on one H200.", "HSE06 electron–phonon couplings with the band edges in our DFT code (143 atoms): 120 s on one H100.", "DD-r²SCAN in our DFT code: both charges' relaxations, the points of both curves, and the searches for lower electronic states (143 atoms): 421 s on one H100.", "DD-r²SCAN relaxation of the perfect supercell, and band edges in the primitive cell, in our DFT code (144 atoms): 26 s on one H200.", "HISS in our DFT code: both charges' relaxations, the points of both curves, and the searches for lower electronic states (143 atoms): 338 s on one H100.", "HISS relaxation of the perfect supercell, and band edges in the primitive cell, in our DFT code (144 atoms): 49 s on one H200.", "r²SCAN in our DFT code: both charges' relaxations, the points of both curves, and the searches for lower electronic states (143 atoms): 2,494 s on 32 vCPUs (AMD EPYC 9755).", "r²SCAN relaxation of the perfect supercell, and band edges in the primitive cell, in our DFT code (144 atoms): 21 s on 32 vCPUs (AMD EPYC)."]}